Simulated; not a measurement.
{"formula": "Na2Ti2As2O", "space_group": "I4/mmm", "property": "sound speeds, the Debye temperature, and rough estimates of the thermal conductivity", "method": {"name": "Christoffel's equation for sound, starting from the crystal as relaxed in BLYP", "program": "dft", "run_in": "BLYP", "by_quantity": ["Debye temperature, longitudinal speed of sound, transverse speed of sound: BLYP, from the elastic constants"], "in_general": "The elastic constants, from strained cells in the ground state's own method, give the speeds and the Debye temperature. Cahill's model gives the conductivity of a glass, and Slack's formula a rough one for the crystal, with no scattering calculated and the anharmonicity guessed from Poisson's ratio. In our test on 51 measured crystals, with r²SCAN's elastic constants, Slack's was typically off by a factor of 2.6, either way. The ground state's own program gives the stresses. Our own scripts fit the elastic constants to them, and apply the published formulas.", "caveats": ["The ground state's runs didn't search the filling of the open d or f shell, so a state of lower energy, perhaps with a gap, may have been missed."]}, "values": {"longitudinal_sound_speed_of_a_polycrystal_in_km/s": 5.17, "shear_sound_speed_of_a_polycrystal_in_km/s": 2.98, "Debye_mean_of_the_sound_speeds_in_km/s": 3.25, "highest_sound_speed_in_any_direction_in_km/s": 6.41, "lowest_sound_speed_in_any_direction_in_km/s": 2.59, "acoustic_impedance_of_a_polycrystal_in_MRayl": 20.0, "Debye_temperature_from_the_elastic_constants_in_K": 363, "least_lattice_thermal_conductivity_at_300_K_by_Cahill's_model_in_W/(m_K)": 0.79, "lattice_thermal_conductivity_at_300_K_by_Slack's_formula_in_W/(m_K)": 7.3}, "structure": {"cell": {"a": 4.122, "c": 15.556}, "sites": [["Na", "4e", 0, 0, 0.1816], ["Ti", "4c", 0, 0.5, 0], ["As", "4e", 0, 0, 0.3818], ["O", "2a", 0, 0, 0]], "relaxed_in": "BLYP", "starting_structure": "a calculated one from the Materials Project"}, "notes_on_the_results": {"notes": ["Sound, from the elastic constants by the DFT code's BLYP: in a polycrystal 5.17 km/s lengthwise and 2.98 in shear, from a bulk modulus of 57.3 GPa, a shear modulus of 34.4 GPa and a density of 3.86 g/cm³. Its acoustic impedance is 20.0 MRayl.", "The three waves' speeds in km/s are 5.88, 3.83 and 2.59 along a; 4.25, 2.59 and 2.59 along c. Over all directions they range from 2.59 to 6.41.", "Debye temperature: 363 K, from a mean speed of 3.25 km/s, which is over the single crystal's directions and weights the slowest waves most.", "Cahill's model gives 0.79 W/(m K) at 300 K for the conductivity that its lattice would have as a glass, which is roughly the least that it could have.", "Slack's formula gives 7.3 W/(m K) at 300 K, for 7 atoms in the primitive cell and a Grüneisen parameter of 1.50, which is only guessed from Poisson's ratio, 0.25. No scattering of phonons was calculated."]}, "run_times": {"this_calculation": ["BLYP relaxation in a fixed cell for the elastic constants, 9 runs (28 atoms, 6×6×6 k-mesh, spin-polarised): from 2.0 min (4 steps) to 9.3 min (11 steps) on 16 vCPUs, summing to 41 min."]}}